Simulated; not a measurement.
{"title": "Selective deposition: a molecule's loss from a full layer of Hthd [2,2,6,6-tetramethyl-3,5-heptanedione (enol)] on bare TiN(100), by H₂ [hydrogen]", "notation": "A star marks what is bound to the surface. Where an atom or a bond is called the face's, it may be the layer's.", "scope": "Only a few sorts of loss were searched, and “the by-product” is whatever leaves the layer. The co-reactant has to react within the layer. Any that splits elsewhere on the metal and diffuses in is left out. No other isomer of what leaves was searched.", "series": [{"series": "Selective deposition: a molecule's loss from a layer of Hthd [2,2,6,6-tetramethyl-3,5-heptanedione (enol)] on each surface, by H₂ [hydrogen]", "what_changes": "the surface"}, {"series": "Selective deposition: a molecule's loss from a layer of each inhibitor on bare TiN(100), by H₂ [hydrogen]", "what_changes": "the inhibitor"}, {"series": "Selective deposition: a molecule's loss from a layer of Hthd [2,2,6,6-tetramethyl-3,5-heptanedione (enol)] on bare TiN(100), by each co-reactant", "what_changes": "the co-reactant"}], "method": {"slab": "The slab was cut from the bulk crystal, with 4 atomic layers. The lowest 2 are held at the bulk's places. Its pattern was then repeated in a wider cell. It carries a layer of C₁₁H₁₉O₂ from Hthd, held by O–Ti bonds (Hthd → C₁₁H₁₉O₂* + ½ H₂), with 3 in the cell, or 1.7 per nm². Learned potentials proposed that packing, and it's full by our own criterion. For each sort of loss up to three molecules were tried, from the half that the potential finds better held (or the nearest pairs, for a disulfide), and the easiest is given. A weaker one may go sooner, and the last ones later. For this record DFT relaxed all but the 80 held atoms of the slab's 256 (Ti₈₀C₃₃H₅₇N₈₀O₆), in a periodic cell of 13.36 by 13.36 Å at 90° (1.78 nm²) that is 27.5 Å high.", "dft": "Plane-wave PAW DFT, with a cutoff of 540 eV (around which the plane waves fade out), a 2×2 mesh of k-points shifted from Γ by 0.5 and 0.5 of a step, Gaussian smearing of 0.2 eV and a dipole correction. Each gas is one molecule in a box, at the same cutoff. Structures were converged on r²SCAN+rVV10's own forces, to 0.03 eV/Å unless a doubt says otherwise, by our optimiser, in which a learned potential only chooses the next point. Each energy is then a single point with a search for lower electronic states, magnetic ones included. The values in optB88-vdW, rev-vdW-DF2 and RPBE are such single points on r²SCAN+rVV10's structures, and not those methods' own minima or saddles. RPBE has no dispersion term, so can put a state that dispersion binds, as it does a large adsorbed molecule, far too high.", "search_for_poses": "The bound state is the lowest unreacted one that the searches for reactions met, so only places near the reacting sites were tried.", "search_for_reactions": "The sorts of reaction were chosen by rule, from the molecule's groups and the face's sites. Each was searched with the potential PET-MAD (PET-MAD-S 1.6, learned from r²SCAN without spin), with D3(BJ) added, from many docked starts at a few sites of each kind, by climbing from half-made bonds and by driving them. DFT followed the likeliest paths of the likeliest sorts, going by their tops and by how firmly their products are held. A product is its own path's, and a lower one may lie at another site. No barrier was searched for between the gas, the bound state and a path's own start. A lower path, or another reaction altogether, may exist.", "warnings": "The optimiser's points go through the program's interface for dynamics, which can warn of a trajectory's energy whenever the search jumps to an unrelated structure. A real change of electronic state at a given structure shows against its single point, and is then listed as a doubt.", "states": "All of these are r²SCAN+rVV10's, unless a key names another method. An atom's number is its place in the cell, and a bonded neighbour is any atom within about 1.3 times the sum of the covalent radii, which at a saddle can be a mere contact. An imaginary wavenumber is from DFT's curvature along a direction that the optimiser's model gave, so its size is a lower limit. Atoms' moments are Hirshfeld's. Where a molecule has no bound empty level, its LUMO is a state of its box. A d band's centre is taken from 10 eV below the Fermi level to 5 eV above. The dipole is the whole cell's, and is positive where its positive end is on top. Positions are those of the molecule and the atoms that hold it, with the vacuum along +z."}, "known_errors": ["This method's transition states missed our check against measurements: r²SCAN+rVV10 put 18 of 19, mostly of small molecules on silicon and metals, lower against the gas than experiments do, and was off by 0.38 eV on average (76% of their mean size, or 3.7 decades in a rate at 250 °C), and rev-vdW-DF2 by 0.30 eV (59%). A second check judged r²SCAN+rVV10's mean errors by pass marks that we fixed beforehand. Its measurements are mostly of small molecules, and its desorptions mostly of weakly bound ones, near 200 K. The 55 free-energy barriers to desorption from metals were 22% off, mostly too high, which passes, but is no better than guessing one value for all (rev-vdW-DF2 was 30% off, mostly too low, and misses). Without Au and Ag r²SCAN+rVV10's error is 32%, which would miss. The 31 on bare oxides and graphite were 18% off, which passes (rev-vdW-DF2 was 29% off, and misses). The 20 prefactors of desorption were 1.5 decades off, mostly too high, which only just passes, but is no better than guessing one value for all. The 16 free-energy barriers to a first reaction on metals were 26% off, mostly too low, which misses (rev-vdW-DF2 was 26% off, mostly too low, and misses). The 14 free-energy barriers to a layer's decomposition on metals were 51% off, mostly too high, which misses, and is no better than guessing one value for all (rev-vdW-DF2 was 50% off, and misses). The worst was four times too high, in a perfect layer that left its fragments no free site, and 3 more layers gave no value. The 10 chances that a precursor reacts at a collision were 4.2 decades off, too high in 8, which misses, and is no better than guessing one value for all (rev-vdW-DF2 was 4.0 decades off, too high in 8, and misses). About half of those references are our estimates from the dose that saturates a face, whereas the calculation is for its best site. The 12 chances that H₂ or CH₄ reacts at a collision with a metal were 1.6 decades off, too high in 12, which passes (rev-vdW-DF2 was 1.0 decades off, too high in 10, and passes). The 43 full layers' densities were 27% off, which misses. On metals the outcome was right for 42 of 43 molecules that react on heating, and 18 of 27 that leave whole, which misses. Another 5 of its slowest cases hadn't ended. No rate was checked for a precursor of Mo, Ru or Hf, on a native oxide, or for any precursor on a layer.", "Outside the rates, energies are electronic ones, extrapolated to no smearing, with no zero-point, thermal or entropy terms and no spin–orbit coupling. They hold for this slab and coverage, and the slab's size wasn't varied for this case.", "The layer is one small, perfect patch, and its neighbours' rearranging adds noise to every energy. A molecule beside a gap, a step or an earlier loss may go much sooner. One that has made further bonds to the face or to its neighbours, which this layer leaves out, may go much later.", "These are calculated steps on ideal slabs, and no forecast of whether or where a film grows, even where the methods agree. A rule that we built on such steps called 22 of 50 published cases of selective deposition rightly (44%), where always saying “no selectivity” gets 25."], "binding": {"value": {"quantity": "adsorption energy, which is negative where it binds. With its sign turned it's the barrier to desorption, if none lies in the way of adsorption", "eV": {"r²SCAN+rVV10": -0.16, "optB88-vdW": -0.13, "rev-vdW-DF2": -0.11, "RPBE": 0.23}, "agreement": "The slab's 3 methods with dispersion agree on the sign, and span 0.05 eV, or 31% of r²SCAN+rVV10's value. RPBE, without dispersion, has the opposite sign to r²SCAN+rVV10."}, "held_by": "no bond or hydrogen bond, going by distances", "shortest_distances_Å": {"its H to the face's Ti": 2.18}, "states": {"the surface alone": {"bonded_neighbours_Å": {"Ti129": "N109 1.99, N159 2.10, N147 2.11, N153 2.12, N160 2.12"}, "bader_charges_e": {"Ti129": 1.85}, "work_function_eV": 2.55, "d_band_centres_from_the_fermi_level_eV": {"Ti129": 0.59}, "dipole_e_Å": -0.02}, "the free molecule": {"bonded_neighbours_Å": {"H257": "H258 0.74", "H258": "H257 0.74"}, "bader_charges_e": {"H257": 0.0, "H258": 0.0}, "homo_lumo_gap_eV": {"r²SCAN+rVV10": 10.91}}, "the bound molecule": {"bonded_neighbours_Å": {"Ti129": "N109 2.03, N159 2.11, N153 2.12, N160 2.12, N147 2.13", "H257": "H258 0.76", "H258": "H257 0.76"}, "bader_charges_e": {"Ti129": 1.84, "H257": -0.03, "H258": 0.02, "sum over the atoms from the gas": -0.01}, "work_function_eV": 2.54, "dipole_e_Å": -0.02}}, "vibrations": {"method": "r²SCAN+rVV10, harmonic, with imaginary wavenumbers written as negative", "moving_atoms": "H2", "zero_point_energy_less_the_reactants_eV": 0.12, "wavenumbers_per_cm": [4128, 949, 575, 289, 266, 136]}, "positions_Å": "N109 2.67 8.01 10.23; Ti129 2.68 8.02 12.26; N147 2.02 6.00 12.35; N153 4.69 7.34 12.39; N159 0.68 8.70 12.32; N160 3.34 10.03 12.39; H257 2.89 8.31 14.40; H258 2.20 7.98 14.38"}, "reactions": [{"sort": "the group's replacement by the co-reactant", "equation": "C₁₁H₁₉O₂* + H₂ → Hthd + H*", "outcome": "All the structures that it had calculated, on any proposed path, were then linked to their near neighbours. The top that is given is the highest structure on the lowest such chain from the whole molecule to a product of this sort, perhaps at another site. That product is the one given on the surface. The products apart are the first search's, at the same site. Any doubts or notes on a saddle or a path are the first search's.", "doubts": ["Its top is the highest structure on the lowest way through all that DFT's search calculated, and may be no true saddle.", "Some of these results are doubtful; see the notes after them."], "values": [{"quantity": "barrier, from the bound molecule to the approximate top", "eV": {"r²SCAN+rVV10": 1.38, "optB88-vdW": 1.47, "rev-vdW-DF2": 1.42, "RPBE": 1.52}, "agreement": "The slab's 3 methods with dispersion span 0.09 eV, or 7% of r²SCAN+rVV10's value."}, {"quantity": "energy of the approximate top, from the reactants apart", "eV": {"r²SCAN+rVV10": 1.22, "optB88-vdW": 1.33, "rev-vdW-DF2": 1.31, "RPBE": 1.74}, "agreement": "The slab's 3 methods with dispersion agree on the sign, and span 0.11 eV, or 9% of r²SCAN+rVV10's value. RPBE, without dispersion, has the same sign as r²SCAN+rVV10."}, {"quantity": "reaction energy with all the products on the surface, from the reactants apart", "eV": {"r²SCAN+rVV10": 1.21, "optB88-vdW": 1.33, "rev-vdW-DF2": 1.29, "RPBE": 1.73}, "agreement": "The slab's 3 methods with dispersion agree on the sign, and span 0.12 eV, or 10% of r²SCAN+rVV10's value. RPBE, without dispersion, has the same sign as r²SCAN+rVV10."}, {"quantity": "reaction energy with the by-product in the gas, from the reactants apart", "eV": {"r²SCAN+rVV10": 2.76, "optB88-vdW": 2.97, "rev-vdW-DF2": 2.46, "RPBE": -0.07}, "agreement": "The slab's 3 methods with dispersion agree on the sign, and span 0.51 eV, or 18% of r²SCAN+rVV10's value. RPBE, without dispersion, has the opposite sign to r²SCAN+rVV10."}, {"quantity": "desorption energy of the by-product, which includes the surface's relaxation afterwards, with no barrier searched for", "eV": {"r²SCAN+rVV10": 1.55, "optB88-vdW": 1.64, "rev-vdW-DF2": 1.17, "RPBE": -1.79}, "agreement": "The slab's 3 methods with dispersion agree on the sign, and span 0.47 eV, or 30% of r²SCAN+rVV10's value. RPBE, without dispersion, has the opposite sign to r²SCAN+rVV10."}], "states": [{"state": "the approximate top", "lengths_Å": {"H258–O201": 1.0, "H257–H258": 2.87, "H257–Ti128": 3.58, "O198–Ti123": 2.0, "O201–Ti128": 2.27}, "bonded_neighbours_Å": {"Ti123": "O198 2.00, N156 2.11, N155 2.11, N158 2.12, N103 2.14, N159 2.15", "Ti128": "N108 2.05, N147 2.10, N146 2.10, N159 2.13, N158 2.14, O201 2.27", "O198": "C197 1.30, Ti123 2.00", "O201": "H258 1.00, C200 1.36, Ti128 2.27", "H257": "Ti140 1.75", "H258": "O201 1.00"}, "bader_charges_e": {"Ti123": 1.97, "Ti128": 1.91, "O198": -1.27, "O201": -1.24, "H257": -0.51, "H258": 0.64}, "moments_muB": {"cell": 0.56, "Ti123": 0.09, "Ti128": 0.01, "O198": 0.04, "O201": 0.05, "H257": 0.0, "H258": 0.0}, "work_function_eV": 2.63, "dipole_e_Å": -0.11}, {"state": "the surface after the step", "is": "a minimum", "lengths_Å": {"H257–Ti129": 1.77}, "bonded_neighbours_Å": {"Ti123": "N103 1.98, N156 2.10, N159 2.11, N158 2.11, N155 2.11", "Ti128": "N108 1.99, N146 2.10, N159 2.11, N147 2.11, N158 2.12", "Ti129": "H257 1.77, N160 2.12, N153 2.13, N159 2.13, N147 2.13, N109 2.23", "H257": "Ti129 1.77"}, "bader_charges_e": {"Ti123": 1.86, "Ti128": 1.86, "Ti129": 1.91, "H257": -0.54}, "work_function_eV": 2.76, "dipole_e_Å": -0.22}, {"state": "the products together on the surface", "bonded_neighbours_Å": {"Ti123": "O198 2.05, N156 2.10, N103 2.12, N155 2.12, N158 2.13, N159 2.14", "Ti128": "N108 2.05, N146 2.10, N147 2.11, N158 2.13, N159 2.14, O201 2.31", "O198": "C197 1.30, Ti123 2.05", "O201": "H258 1.02, C200 1.35, Ti128 2.31", "H257": "Ti140 1.76", "H258": "O201 1.02"}, "bader_charges_e": {"Ti123": 1.96, "Ti128": 1.91, "O198": -1.27, "O201": -1.25, "H257": -0.52, "H258": 0.64}, "moments_muB": {"cell": 0.49, "Ti123": 0.09, "Ti128": 0.0, "O198": 0.04, "O201": 0.04, "H257": 0.0, "H258": 0.0}, "work_function_eV": 2.59, "dipole_e_Å": -0.07}], "positions_Å": {"the approximate top": "N103 12.02 9.35 10.26; N108 13.36 6.67 10.25; Ti123 12.01 9.36 12.40; Ti128 13.38 6.66 12.31; Ti140 10.67 5.35 12.43; N146 12.70 4.68 12.36; N147 15.37 6.01 12.38; N155 10.00 10.02 12.34; N156 12.69 11.35 12.35; N158 11.34 7.34 12.31; N159 14.04 8.69 12.33; C193 11.78 10.86 17.70; C194 11.20 10.32 16.39; C195 10.90 11.50 15.45; C196 9.91 9.54 16.70; C197 12.11 9.33 15.68; O198 11.95 9.21 14.40; C199 12.93 8.42 16.37; C200 13.46 7.28 15.80; O201 13.09 6.95 14.54; C202 14.46 6.37 16.45; C203 15.84 7.04 16.36; C204 14.48 5.01 15.74; C205 14.12 6.15 17.93; H206 11.98 10.06 18.42; H207 11.05 11.53 18.16; H208 12.70 11.42 17.54; H209 11.82 11.96 15.08; H210 10.32 12.26 15.96; H211 10.31 11.14 14.59; H212 10.13 8.69 17.35; H213 9.46 9.17 15.78; H214 9.19 10.19 17.20; H215 13.13 8.60 17.42; H216 15.81 8.04 16.80; H217 16.58 6.44 16.89; H218 16.17 7.12 15.31; H219 15.12 4.31 16.29; H220 13.48 4.58 15.66; H221 14.89 5.12 14.73; H222 13.11 5.77 18.05; H223 14.21 7.08 18.50; H224 14.82 5.43 18.36; H257 10.57 5.46 14.17; H258 12.42 7.65 14.30", "the surface after the step": "N103 12.03 9.36 10.24; N108 13.36 6.67 10.25; Ti123 12.02 9.35 12.23; Ti128 13.36 6.68 12.24; Ti129 16.03 8.02 12.46; N146 12.69 4.69 12.37; N147 15.36 6.00 12.36; N155 10.02 10.02 12.39; N156 12.69 11.33 12.37; N158 11.36 7.35 12.39; N159 14.01 8.69 12.36; H257 16.03 8.02 14.23"}, "notes_on_the_results": {"doubts": ["Its top has no imaginary vibration among the atoms that were moved, so it's very flat, or needs more of the face to move.", "A lower electronic state turned up at the path's end, and was relaxed there. The path itself was followed in a higher one.", "At the saddle none of the step's own bonds is clearly forming or breaking: each is either well beyond a bond's length or little changed by the unstable mode, in which H258 moves most. So it's either a very loose saddle or that of another motion on the way, such as a group's turning. Values that rest on it are this path's, and a better path may lie lower.", "The single point of the saddle has a force of 0.42 eV/Å, where the run that made its structure had 0.01. That run had no spin, and the single point has moments."]}}], "rates": {"about": "Rates are by transition-state theory, from each named method's energies on r²SCAN+rVV10's structures, with a value for each temperature. The spread is the range of the methods' logarithms. rev-vdW-DF2 and optB88-vdW are close kin, so their agreement shows little. Gases are ideal, with their translation, rigid rotation, symmetry number and spin. Calculated vibrations are r²SCAN+rVV10's harmonic ones, of the whole molecule and of the surface's light atoms that it engages. A small imaginary one counts as real, and any under 50 cm⁻¹ is raised to that. Estimated vibrations come from a rule of ours, which turns a gas's rigid motions into soft vibrations and is fitted to calculated ones, so their prefactors are only typical ones. On 919 calculated states, most of them outside that fit, it misses the free energy's thermal part by 12% on average (about 13-fold in a rate at 280 °C), and by far more with bulky ligands, so it's shifted to match a like calculated state where there is one. Every site is taken to cover 0.2 nm², to match the calculated one, to ignore its neighbours and to trap each molecule that strikes it while it's empty. Desorption follows from that by detailed balance. “At once” marks a constant over kT/h, about 10¹³ s⁻¹, where this theory fails and no spread is given. A reaction's rate is how fast an unreacted site is converted for good, if that were its only reaction. A layer's group that leaves as a molecule counts as lost only once it's in the gas. The rate includes the wait for a molecule, so it can't exceed the collisions, and methods that all reach that limit may still differ on the barrier. Tunnelling, other conformers and a weakly bound molecule's free gliding are left out, so the spread isn't the whole error. These are single steps on an ideal face, and not rates of growth.", "celsius": [150, 250, 350, 450], "gas_pressure_Pa": 10, "log10_collisions_with_a_site_per_second": [5.3, 5.2, 5.2, 5.1], "the_whole_molecule": {"vibrations": "calculated", "entropy_of_adsorption_J_per_mol_K_at_250_C_and_1_bar": -101, "desorption": {"log10_rate_constant_per_second": {"r²SCAN+rVV10": ["at once", "at once", "at once", "at once"], "rev-vdW-DF2": ["at once", "at once", "at once", "at once"], "optB88-vdW": ["at once", "at once", "at once", "at once"]}}, "log10_share_of_sites_taken_if_it_did_not_react": {"r²SCAN+rVV10": [-8.4, -8.6, -8.7, -8.7], "rev-vdW-DF2": [-9.0, -9.1, -9.1, -9.1], "optB88-vdW": [-8.7, -8.8, -8.9, -8.9], "spread": [0.6, 0.5, 0.4, 0.4]}}, "reactions": [{"equation": "C₁₁H₁₉O₂* + H₂ → Hthd + H*", "note": "An approximate top stands in for its transition state, so its rate is rough.", "vibrations": "calculated and estimated", "over_its_transition_state_from_the_bound_molecule": {"log10_prefactor_per_second_at_250_C": 11.6, "arrhenius_activation_energy_eV_at_250_C": {"r²SCAN+rVV10": 1.41, "rev-vdW-DF2": 1.45, "optB88-vdW": 1.5}, "log10_rate_constant_per_second": {"r²SCAN+rVV10": [-5.2, -2.0, 0.2, 1.8], "rev-vdW-DF2": [-5.7, -2.4, -0.1, 1.5], "optB88-vdW": [-6.2, -2.8, -0.5, 1.2], "spread": [1.0, 0.8, 0.7, 0.6]}}, "log10_reverse_rate_constant_per_second": {"r²SCAN+rVV10": [12.3, 12.4, 12.4, 12.5], "rev-vdW-DF2": [12.2, 12.3, 12.4, 12.4], "optB88-vdW": [12.3, 12.4, 12.5, 12.5], "spread": [0.1, 0.1, 0.1, 0.1]}, "desorption_of_its_by_product": {"log10_prefactor_per_second_at_250_C": 19.2, "arrhenius_activation_energy_eV_at_250_C": {"r²SCAN+rVV10": 1.47, "rev-vdW-DF2": 1.09, "optB88-vdW": 1.57}, "log10_rate_constant_per_second": {"r²SCAN+rVV10": [1.6, 5.0, 7.3, 8.9], "rev-vdW-DF2": [6.2, 8.7, 10.4, 11.5], "optB88-vdW": [0.5, 4.1, 6.5, 8.2], "spread": [5.7, 4.6, 3.9, 3.3]}}, "log10_chance_that_a_colliding_molecule_reacts_before_it_leaves": {"r²SCAN+rVV10": [-29.5, -23.1, -18.8, -15.7], "rev-vdW-DF2": [-26.0, -20.3, -16.4, -13.7], "optB88-vdW": [-32.0, -25.1, -20.5, -17.2], "spread": [6.0, 4.8, 4.1, 3.5]}, "log10_rate_per_site_per_second": {"r²SCAN+rVV10": [-24.2, -17.9, -13.6, -10.6], "rev-vdW-DF2": [-20.7, -15.0, -11.2, -8.6], "optB88-vdW": [-26.8, -19.9, -15.4, -12.1], "spread": [6.1, 4.9, 4.2, 3.5]}}]}, "run_times": ["r²SCAN+rVV10 relaxation, with the learned potential PET-MAD choosing the steps, 6 runs (225 to 258 atoms): 273 to 1,598 s each on 16 vCPUs (AMD EPYC, Intel Xeon).", "r²SCAN+rVV10 single point, with a search for lower electronic states, 8 runs (256 to 258 atoms): 1,326 to 2,960 s each on 16 vCPUs (AMD EPYC, Intel Xeon).", "r²SCAN+rVV10 relaxation of a molecule in the DFT code, with the learned potential PET-MAD choosing the steps (2 atoms): 13 s on 8 vCPUs (AMD EPYC).", "r²SCAN+rVV10 single point of a molecule in the DFT code, with a search for lower electronic states (2 atoms): 18 s on 8 vCPUs (AMD EPYC).", "search for the step's paths with the learned potential PET-MAD and D3(BJ) (258 atoms): 10,522 s on 32 vCPUs (AMD EPYC).", "r²SCAN+rVV10 search for saddles and their ends in the DFT code, with the learned potential PET-MAD choosing the steps (258 atoms): 17,675 s on 16 vCPUs (AMD EPYC).", "r²SCAN+rVV10 search for saddles and their ends in the DFT code, with the learned potential PET-MAD choosing the steps (258 atoms): 54,050 s on 32 vCPUs (Intel Xeon).", "r²SCAN+rVV10 relaxation, with the learned potential PET-MAD choosing the steps, 2 runs (258 atoms): 829 to 2,507 s each on 32 vCPUs (Intel Xeon).", "r²SCAN+rVV10 single point, with a search for lower electronic states, 4 runs (225 to 258 atoms): 677 to 1,708 s each on 32 vCPUs (AMD EPYC, Intel Xeon).", "a run of the DFT code that needed more memory (225 atoms): 1,802 s on 16 vCPUs (Intel Xeon).", "r²SCAN+rVV10 relaxation of a molecule in the DFT code, with the learned potential PET-MAD choosing the steps (33 atoms): 29 s on 16 vCPUs (AMD EPYC).", "r²SCAN+rVV10 single point of a molecule in the DFT code, with a search for lower electronic states (33 atoms): 30 s on 16 vCPUs (AMD EPYC).", "anneals by molecular dynamics, and relaxations with a learned potential, and not DFT (225 atoms): 24 s on one shared H100.", "rev-vdW-DF2 single point of a molecule in the DFT code, with a search for lower electronic states (2 atoms): 10 s on 8 vCPUs (AMD EPYC).", "optB88-vdW single point of a molecule in the DFT code, with a search for lower electronic states (2 atoms): 10 s on 8 vCPUs (AMD EPYC).", "RPBE single point of a molecule in the DFT code, with a search for lower electronic states (2 atoms): 6 s on 8 vCPUs (AMD EPYC).", "rev-vdW-DF2 single point of a molecule in the DFT code, with a search for lower electronic states (33 atoms): 41 s on 16 vCPUs (AMD EPYC).", "optB88-vdW single point of a molecule in the DFT code, with a search for lower electronic states (33 atoms): 39 s on 16 vCPUs (AMD EPYC).", "RPBE single point of a molecule in the DFT code, with a search for lower electronic states (33 atoms): 15 s on 16 vCPUs (AMD EPYC).", "rev-vdW-DF2 single point, with a search for lower electronic states (256 atoms): 567 s on 16 vCPUs (AMD EPYC).", "optB88-vdW single point, with a search for lower electronic states (256 atoms): 842 s on 16 vCPUs (AMD EPYC).", "RPBE single point, with a search for lower electronic states (256 atoms): 442 s on 16 vCPUs (AMD EPYC).", "rev-vdW-DF2 single points on 4 structures in the DFT code, with a search for lower electronic states (258 atoms): 1,377 s on 32 vCPUs (Intel Xeon).", "optB88-vdW single points on 4 structures in the DFT code, with a search for lower electronic states (258 atoms): 1,286 s on 32 vCPUs (AMD EPYC).", "RPBE single points on 4 structures in the DFT code, with a search for lower electronic states (258 atoms): 1,991 s on 32 vCPUs (Intel Xeon).", "r²SCAN+rVV10 force constants by finite differences in the DFT code, 10 runs (33 to 258 atoms): 429 to 8,768 s each on 16 vCPUs (AMD EPYC, Intel Xeon).", "r²SCAN+rVV10 force constants by finite differences in the DFT code (2 atoms): 25 s on 8 vCPUs (AMD EPYC).", "r²SCAN+rVV10 force constants by finite differences in the DFT code, 7 runs (258 atoms): 5,216 to 10,359 s each on 32 vCPUs (AMD EPYC, Intel Xeon).", "rev-vdW-DF2 single point, with a search for lower electronic states, 2 runs (258 atoms): 399 to 932 s each on 32 vCPUs (AMD EPYC).", "optB88-vdW single point, with a search for lower electronic states, 2 runs (258 atoms): 535 to 692 s each on 32 vCPUs (AMD EPYC).", "RPBE single point, with a search for lower electronic states, 2 runs (258 atoms): 345 to 401 s each on 32 vCPUs (AMD EPYC)."]}